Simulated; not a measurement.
{"formula": "Y3AuAl3", "space_group": "C2/m", "property": "orbital make-up of the electronic states", "method": {"name": "r²SCAN, with Löwdin's projections of the states", "program": "our DFT code", "known_error": "In our tests on 61 crystals, our DFT code and VASP agreed within 0.05 eV on a centre and 1 point on a share nine times in ten, but another choice of orbitals often changes a share by 10 to 60% of itself, and typically moves a centre by 0.1 eV, or by 0.3 for an early metal's d and 0.7 for a metal's p."}, "notes": ["Our DFT code projects the states on free atoms' orbitals, made orthogonal by Löwdin's method, and our own script averages over energy, so counts and shares are approximate.", "A shell's centre is the mean energy of the middle 80% of its filled states, over all its element's atoms, and its marks are the means around their 10% and 90% points. Its count includes its share of the bonds, so a formally empty shell has one too.", "Energies are from the Fermi level, and states are counted down to −12 eV, or −17 for Y 4d and Al 3p. A shell may have gaps between its marks, so its centre is a mean and needn't be a level. Weight in a distant band can pull a mark far out, and the centre too.", "Densities of states are of both spins, and are converged to about 5%, except beside narrow peaks and in dips. Those at the Fermi level are averaged over about 0.1 eV, so beside a steep edge they take in its tail.", "The rest of the states lies in shells that aren't named, such as most elements' outer s, or in no orbital, as between the atoms. Most metals' empty p shells aren't projected on, so their neighbours' counts and shares take in part of that weight.", "The d shell of Y is wide enough to take in part of the neighbours' states, so its weight in the filled states and at the Fermi level can be too high.", "These states are calculated without spin–orbit coupling, which would split Au 5d."], "caution": "The crystal's structure or ground state is in some doubt; see the notes after the results.", "values": {"filled_shells": {"Y 4d": {"electrons_per_atom": 2.0, "centre_eV": -1.6, "lower_mark_eV": -5.2, "upper_mark_eV": -0.2}, "Au 5d": {"electrons_per_atom": 9.5, "centre_eV": -5.27, "lower_mark_eV": -6.1, "upper_mark_eV": -4.2}, "Al 3p": {"electrons_per_atom": 2.5, "centre_eV": -1.97, "lower_mark_eV": -5.6, "upper_mark_eV": -0.4}}, "states_at_the_fermi_level_per_eV_per_atom": 0.62, "mean_states_per_eV_per_atom_in_ranges_from_the_fermi_level": {"−1.5 to 0 eV": 0.78, "−0.3 to 0 eV": 0.69, "0 to 0.3 eV": 0.52, "0 to 1.5 eV": 0.56}, "shares_at_the_fermi_level_percent": {"Y 4d": 65, "Al 3p": 25, "Au 5d": 2, "the rest": 8}, "states_at_the_fermi_level_per_eV_per_atom_of_its_element": {"Y 4d": 0.94, "Au 5d": 0.1, "Al 3p": 0.36}}, "structure": {"cell": {"a": 10.886, "b": 4.441, "c": 14.469, "beta": 110.05}, "sites": [["Y", "4i", 0.0293, 0, 0.3796], ["Y", "4i", 0.1035, 0, 0.9226], ["Y", "4i", 0.2421, 0, 0.2273], ["Au", "4i", 0.2514, 0, 0.6085], ["Al", "4i", 0.3626, 0, 0.4613], ["Al", "4i", 0.3922, 0, 0.9239], ["Al", "4i", 0.4637, 0, 0.7667]], "relaxed_in": "r²SCAN", "starting_structure": "a calculated one from the Alexandria database"}, "ground_state": {"method": "r²SCAN", "program": "our DFT code", "energy_above_hull_meV_per_atom": 26, "magnetic_order": "ferromagnetic", "kind_of_order_is_decided_in_this_method": false}, "notes_on_the_results": {"notes": ["Within 1.5 eV of the Fermi level the density of states, per eV and atom and averaged over about 0.1 eV, is highest (1.09) at −0.50 eV. It stays above half of that from −1.43 to +0.08 eV. Within 1.5 eV of the Fermi level it is lowest (0.46) at +1.15 eV.", "The remaining notes are on the crystal's structure and ground state.", "The magnetic order is undecided, since the lowest states are too close to rank with confidence. DFT often gives a metal weak moments that the real one lacks, so this one's may not be real."]}, "run_times": {"this_property": ["Our DFT code, r²SCAN single point with density of states (14 atoms, 9×9×9 k-mesh, 16×16×16 k-mesh for the density of states, spin-polarised): 6.3 min on 16 vCPUs (AMD EPYC)."]}}